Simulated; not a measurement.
{"formula": "ZnGa2SiAs4", "space_group": "I-42m", "property": "doping limits", "method": {"name": "r²SCAN supercells of the charged native defects, at one k-point, corrected for their size, and set against HSE06's band edges", "program": "VASP 6.6.1, with our DFT code for the band edges and the permittivity, and pydefect 0.10.1 for the correction", "known_error": "Where two crystals' limits differed by 0.75 eV or more, the one with the lower value had reached the higher measured carrier density in 26 of 26 p-type pairs, mostly against three oxides, and 36 of 47 n-type ones, and in wide gaps the limits can be too hopeful by 0.7 eV or more."}, "notes": ["A limit is the Fermi level at which the first of these native defects costs nothing, and says nothing of whether a dopant dissolves or is shallow.", "The remaining notes are on the crystal's structure and ground state.", "The gap in r²SCAN is typically 20 to 30% too narrow, by our tests."], "values": {"host_band_gap_eV": 1.68, "p_type_limit_above_valence_band_eV": -0.01, "n_type_limit_below_conduction_band_eV": 0.7, "growth_for_these_limits": "the best for each doping"}, "structure": {"cell": {"a": 5.637, "c": 11.126}, "sites": [["Zn", "2a", 0, 0, 0], ["Ga", "4d", 0, 0.5, 0.25], ["Si", "2b", 0, 0, 0.5], ["As", "8i", 0.2435, 0.2435, 0.3781]], "relaxed_in": "r²SCAN", "starting_structure": "a calculated one from the Alexandria database"}, "ground_state": {"method": "r²SCAN", "program": "our DFT code", "energy_above_hull_meV_per_atom": 1, "magnetic_order": "none"}, "notes_on_the_results": {"notes": ["The limits are from vacancies of Zn, Ga, Si and As; the vacancy of a whole SiAs₄ ion; interstitial Zn, Ga, Si and As; the antisites As on Zn, As on Ga, As on Si, Zn on As, Ga on Zn, Si on Zn, Si on Ga, Zn on Ga, Zn on Si, Ga on As, Ga on Si and Si on As. Net charges are in brackets, with any spin. With its electrons paired, each is taken at its usual charges, or, if it has none, at growing charges of both signs, up to one that is too great for it, and beyond 4 only as far as its ions' full charges lead. Unpaired electrons are tried where one of those states has a level for them. A listed state needn't be the defect's stable one anywhere in the gap, and at a high charge may include carriers that the host traps beside it. No molecular ion was calculated as an interstitial. The supercell has 48 atoms, and its images lie 10.5 Å apart. There, at one mean-value k-point, away from Γ, VASP relaxed 87 defect structures with PBEsol, and then, with r²SCAN, each defect's best at each charge that it held. A relaxation stops, often at its first step in the second functional, once it is predicted to gain under 4 meV more in the first or 8 meV in the second, and that gain is counted. One that runs out of steps may have up to 50 meV left. The size correction (after Kumagai and Oba) uses a static permittivity of 13.1.", "Aligned by the mean electrostatic potential, HSE06's valence-band top lies 0.19 eV below r²SCAN's, and its conduction-band bottom 0.22 eV above r²SCAN's, whose gap is 1.27 eV with the supercell's settings. The chemical potentials are bounded by the crystal's competing phases, calculated in our DFT code with r²SCAN at 0 K. Any lower form of its own formula is ignored.", "p-type limit: −0.01 eV, counted from the valence-band top into the gap, and so inside the band. Only with the Fermi level there would Ga on Zn (+) cost nothing. By HSE06's edges that is too near the edge to tell whether p-type doping is hindered. This is in the growth that favours p-type doping most, with chemical potentials, counted from the elements at 0 K, of −0.22 eV for Zn, −0.68 eV for Ga, −0.45 eV for Si and −0.23 eV for As, in equilibrium with solid GaAs from the Materials Project, solid ZnSiAs₂ from the Materials Project, solid Zn₃As₂ from the Materials Project and solid ZnAs₂ from the Materials Project.", "In that growth, with the Fermi level at the valence-band top, the formation energies, in the order in which the donors would pin it, are 0.01 eV for Ga on Zn (+), 0.09 eV for Si on Ga (+), 0.71 eV for Si on Zn (2+), 0.36 eV for As on Si (+), 0.89 eV for As on Ga (2+), 1.22 eV for interstitial Zn (2+), 1.89 eV for As on Zn (3+), 1.66 eV for As on Zn (2+, spin 1/2), 2.73 eV for interstitial Ga (3+), 2.83 eV for the As vacancy (3+), 2.99 eV for Zn on As (3+), 4.50 eV for interstitial Si (4+), 3.42 eV for interstitial As (3+), 2.37 eV for Zn on As (2+, spin 1/2), 1.23 eV for As on Ga (+, spin 1/2), 3.83 eV for interstitial Si (3+, spin 1/2), 2.58 eV for the As vacancy (2+, spin 1/2), 10.50 eV for the SiAs₄ vacancy (8+), 2.72 eV for interstitial Ga (2+, spin 1/2), 9.68 eV for the SiAs₄ vacancy (7+, spin 1/2), 3.00 eV for interstitial As (2+, spin 1/2), 3.37 eV for interstitial Si (2+), 1.72 eV for Si on Zn (+, spin 1/2), 1.85 eV for As on Zn (+), 2.02 eV for Zn on As (+), 2.18 eV for interstitial Zn (+, spin 1/2), 2.42 eV for the As vacancy (+), 2.90 eV for interstitial As (+), 2.92 eV for interstitial Ga (+) and 4.20 eV for interstitial Si (+, spin 1/2). Where a defect costs more at a greater charge, by these energies it never takes that charge with the Fermi level in the gap. Ga on Zn (+) has 4 As at 2.49 Å, where Zn had 4 As at 2.45 Å.", "n-type limit: 0.70 eV, counted from the conduction-band bottom into the gap. With the Fermi level there, Zn on Ga (−) costs nothing. This is in the growth that favours n-type doping most, with chemical potentials, counted from the elements at 0 K, of −0.78 eV for Zn, −0.82 eV for Ga, −0.16 eV for Si and −0.09 eV for As, in equilibrium with solid GaAs from the Materials Project, solid ZnSiAs₂ from the Materials Project, solid SiAs (structure by analogy) and solid SiAs₂ from the Materials Project. The limit depends on how stable solid SiAs really is, for which only a predicted structure was used.", "In that growth, with the Fermi level at the conduction-band bottom, the formation energies, in the order in which the acceptors would pin it, are −0.70 eV for Zn on Ga (−), −0.66 eV for Ga on Si (−), −0.75 eV for Zn on Si (2−), −0.65 eV for the Zn vacancy (2−), −0.40 eV for the Ga vacancy (3−), 0.59 eV for the Si vacancy (4−), 0.70 eV for the Si vacancy (3−, spin 1/2), 0.47 eV for the Ga vacancy (2−, spin 1/2), 0.31 eV for Si on As (−), 1.37 eV for the As vacancy (3−), 0.47 eV for Zn on Si (−, spin 1/2), 2.24 eV for the As vacancy (4−, spin 1/2), 1.35 eV for Ga on As (2−), 2.60 eV for Zn on As (3−), 1.81 eV for the As vacancy (2−, spin 1/2), 2.38 eV for Zn on As (2−, spin 1/2), 5.06 eV for interstitial As (3−), 1.88 eV for Ga on As (−, spin 1/2), 2.20 eV for Ga on Zn (−), 4.45 eV for interstitial As (2−, spin 1/2), 2.34 eV for the As vacancy (−), 2.62 eV for Zn on As (−) and 2.87 eV for interstitial As (−). Where a defect costs more at a greater charge, by these energies it never takes that charge with the Fermi level in the gap. Zn on Ga (−) has 4 As at 2.42 Å, where Ga had 4 As at 2.45 Å.", "Zn on As (5+) and Zn on As (4+) are left out, since each doesn't hold that charge here, and takes electrons from the valence band or from distant atoms. Ga on Si (3−) and Ga on Si (2−) are left out, since each doesn't hold that charge here, and gives electrons to the conduction band or to distant atoms. Whether a defect holds a charge was tested only in PBEsol or r²SCAN, so a state that is left out might be held with the Fermi level between r²SCAN's band edge and HSE06's. The p-type limit lies beyond r²SCAN's own band edge, so such a state could pin the Fermi level sooner. A hole or an electron in a wide orbital that is made of a band's own states is taken to move with that band's edge from r²SCAN to HSE06. The formation energies above include that change, which is 0.38 eV for interstitial Si (4+), 0.19 eV for interstitial Si (3+, spin 1/2), 0.38 eV for Zn on As (3+), 0.19 eV for Zn on As (2+, spin 1/2), 0.19 eV for the Ga vacancy (2−, spin 1/2), 0.19 eV for Zn on Si (−, spin 1/2) and 0.44 eV for Ga on Zn (−)."]}, "run_times": {"this_property": ["Our DFT code, r²SCAN single point (8 atoms, 75 k-points): 11 s on 4 vCPUs (AMD EPYC).", "Our DFT code, HSE06 single point with band energies (8 atoms, 5×5×5 k-mesh, bands at 3 k-points): 82 s on 16 vCPUs (AMD EPYC).", "Our DFT code, r²SCAN single point with band energies (8 atoms, 5×5×5 k-mesh, bands at 4 k-points): 11 s on 4 vCPUs (AMD EPYC).", "Our DFT code, r²SCAN DFPT Γ-point phonons, permittivity and Born charges with their ground state (8 atoms, 147 k-points, 8×8×8 k-mesh for the density and further k-points of its own for the field's response): 42 s on 16 vCPUs (AMD EPYC).", "pydefect, finite-size charge corrections, 141 runs: 2 to 12 s each on 4 vCPUs (AMD EPYC), summing to 9.9 min.", "Its runs, timed or not, include those on the perfect crystal, and any on an element, but not those behind its hull of competing phases."]}}